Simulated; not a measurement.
{"formula": "Sr2Zn2As3", "space_group": "C2/m", "property": "point defect", "of": {"defect": "Sr vacancy", "site": ["Sr", "4i", 0.2337, 0, 0.8369]}, "method": {"name": "HSE06 supercell at one k-point, with the atoms held where r²SCAN left them after a search in PBEsol, and corrected for its size", "program": "VASP 6.6.1, with our DFT code for the band gap and the permittivities, and pydefect 0.10.1 for the correction", "known_error": "This sort of defect wasn't checked systematically, but donors' levels deeper than 0.1 eV were 0.3 eV from measured ones on average, and anion vacancies' 0.5 eV."}, "caution": "Some of these results are doubtful; see the notes after them.", "values": {"host_band_gap_eV": 0.65, "stable_charges": null, "transition_levels": [{"charges": "0/-2", "above_valence_band_eV": null, "below_conduction_band_eV": null}]}, "structure": {"cell": {"a": 16.28, "b": 4.28, "c": 11.967, "beta": 126.31}, "sites": [["Sr", "4i", 0.1069, 0, 0.4505], ["Sr", "4i", 0.2337, 0, 0.8369], ["Zn", "4i", 0.0879, 0, 0.1493], ["Zn", "4i", 0.4618, 0, 0.187], ["As", "4i", 0.109, 0, 0.9563], ["As", "4i", 0.3498, 0, 0.7059], ["As", "4i", 0.4252, 0, 0.3751]], "relaxed_in": "r²SCAN", "starting_structure": "a measured one from the Crystallography Open Database"}, "ground_state": {"method": "r²SCAN", "program": "our DFT code", "energy_above_hull_meV_per_atom": 0, "magnetic_order": "none"}, "notes_on_the_results": {"notes": ["Charges from +2 to −2 were calculated, in a supercell of 56 atoms whose images lie 10.4 Å apart. There, at one mean-value k-point, away from Γ, VASP relaxed eleven defect structures with PBEsol, and then, with r²SCAN, the best at each charge that the defect held. A relaxation stops, often at its first step in the second functional, once it is predicted to gain under 4 meV more in the first or 8 meV in the second, and that gain is counted. One that runs out of steps may have up to 50 meV left. The size correction (after Kumagai and Oba) uses a static permittivity of 16.5 to 18.8 by axis, from our DFT code's perturbation theory with r²SCAN. That functional gives this crystal a direct gap of only 0.40 eV, so the permittivity is a rough one, from a coarse k-mesh that avoids the points of high symmetry. Of two sites it is on the one that is lowest at a charge of 0, by 0.32 eV in PBEsol. Its other charges were started only there, and on another site its levels may differ.", "VASP then ran HSE06 on two of the defect's structures and on the perfect cell, with the atoms held. Those are the states that were stable in r²SCAN or might become so, and the hybrid hasn't tested any other charge. The valence-band top is the perfect cell's highest level, moved by r²SCAN's step from its k-point to the true top, and the gap of 0.7 eV is HSE06's by our DFT code.", "As the Fermi level rises through the gap, the defect's charge seems to go from 0 to −2. (0/−2) isn't settled: at a charge of −1, its hole might trap itself in so polar a crystal, and no distortion that would trap it was calculated. The charge of 0 may not be stable at all, since the state at a charge of −1 may lie lower. No positive state was found to be stable in the gap.", "Counting from the valence-band top, the study from r²SCAN's energies, in the same gap, has (0/−1) not settled; (−1/−2) not settled. Not all of that study's levels are settled.", "At a charge of 0, its 6 nearest As (at first 3.09 to 3.15 Å away) move by under 0.05 Å on average, and its 5 nearest Zn (at first 3.53 to 3.70 Å away) move about 0.05 Å inwards. At a charge of −2, its 6 nearest As (at first 3.09 to 3.15 Å away) move by under 0.05 Å on average, and its 5 nearest Zn (at first 3.53 to 3.70 Å away) move about 0.05 Å inwards.", "At a charge of 0 a carrier has a wide orbital, which in so small a cell gains up to 0.10 eV too much by exchange with itself, so it may be bound that much less.", "These further numbers aren't settled. By HSE06's own states, at 0 and −2, (0/−2) lies 0.10 eV above the valence-band top. The energy of so spread a hole depends on the cell. At its one k-point, the perfect crystal's highest filled level lies 0.29 eV below the valence-band top, and the hole gains up to 0.10 eV by exchange with itself.", "The study in r²SCAN has these doubts, which the hybrid hasn't tested. Two or more of the vacancy's holes can bond the anions around it in many ways, and the search began from few of those. In our tests on cations' vacancies a wider one lowered some states by over 1 eV, and changed the stable charges of 25 of 38, mostly by adding a positive one low in the gap. So at the charges that hold that many holes the energy may be too high, and a stable charge or a level may be missing or wrong.", "The remaining notes are on the crystal's structure and ground state.", "In r²SCAN, a gap as narrow as this crystal's is often half the real one, or less."]}, "run_times": {"this_property": ["Our DFT code, r²SCAN single point (14 atoms, 36 k-points): 15 s on 4 vCPUs (AMD EPYC).", "Our DFT code, HSE06 single point with band energies (14 atoms, 54 k-points, bands at 6 k-points): 5.1 min on 16 vCPUs (AMD EPYC).", "Our DFT code, r²SCAN single point with band energies (14 atoms, 81 k-points, bands at 4 k-points): 19 s on 4 vCPUs (AMD EPYC).", "Our DFT code, r²SCAN DFPT permittivity and Born charges with their ground state (14 atoms, 30 k-points): 3.9 min on 16 vCPUs (AMD EPYC).", "Our DFT code, r²SCAN DFPT Γ-point phonons with their ground state (14 atoms, 30 k-points): 14 min on 16 vCPUs (AMD EPYC).", "pydefect, finite-size charge corrections, 11 runs: 2 to 3 s each on 4 vCPUs, summing to 25 s.", "Its runs, timed or not, include those on the perfect crystal, and the semilocal search for the defect's structures."]}}